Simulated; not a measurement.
{"formula": "YAg2CuF8", "space_group": "P-1", "property": "surface energy and work function", "of": {"face": "(0 0 1)", "terminations": ["AgF0.5 (out of AgF), with F at 0.78 Å beneath it as cut", "0.5 F (out of AgF), with F at 1.49 Å, Cu at 1.75 Å, F at 2.01 Å, AgF at 3.54 Å and F at 4.33 Å beneath it as cut"]}, "method": {"name": "r²SCAN on a slab", "program": "dft"}, "notes": ["The cut shares one plane's atoms unevenly between the two sides, and a face that ends in a whole plane can have very different values.", "The cut breaks 9.7 Ag–F (2.23 to 2.45 Å), 2.4 Cu–F (1.87 Å) and 2.4 Y–F (2.32 Å) bonds per nm², besides 4.8 Ag–F (2.62 to 2.73 Å) contacts, for the two new faces together.", "The slab's two sides differ, so its energy and stress are their means, and any pair of numbers is in the order of the terminations.", "The slab is bare and stoichiometric. A learned potential (PET-OMat) chose its cut and starting positions, from which r²SCAN relaxed it, with its middle held.", "The remaining notes are on the crystal's structure and ground state.", "Without a U, r²SCAN can turn an insulating oxide or halide with moments into a metal.", "r²SCAN can give a metal moments that are too large, or that the real one lacks, and can choose the wrong order."], "caution": "Some of these results are doubtful; see the notes after them.", "structure": {"cell": {"a": 3.895, "b": 5.316, "c": 7.86, "alpha": 87.85, "beta": 89.47, "gamma": 87.26}, "sites": [["Ag", "2i", 0.4775, 0.4789, 0.2683], ["Y", "1a", 0, 0, 0], ["Cu", "1b", 0, 0, 0.5], ["F", "2i", 0.02, 0.1332, 0.277], ["F", "2i", 0.0216, 0.3374, 0.8281], ["F", "2i", 0.3764, 0.761, 0.4673], ["F", "2i", 0.4995, 0.7859, 0.9454]], "relaxed_in": "r²SCAN", "starting_structure": "a calculated one from the Alexandria database", "slab": {"atoms": 48, "thickness_A": 15.7, "surface_cell": {"a": 6.44, "b": 6.74, "gamma": 107.6}}}, "values": {"mean_surface_energy_J_per_m2": null, "work_function_eV": null}, "ground_state": {"method": "r²SCAN", "program": "dft", "energy_above_hull_meV_per_atom": 68, "magnetic_order": "ferrimagnetic"}, "notes_on_the_results": {"notes": ["The slab, or the cell that it's set against, may not have kept the crystal's state of spins and orbitals. So its figures are unreliable, and none is given as a value.", "The remaining notes are on the crystal's structure and ground state.", "The ground state's Fermi level lies about 0.2 eV below a gap of about 1.1 eV, with 1 hole between them for every 12 atoms."], "on_the_method": {"known_error": "None applies, since it gives no value."}}, "run_times": {"this_property": ["The learned potential PET-OMat, first guess at the structure, which DFT may not use (12 atoms): 9 s on 4 vCPUs (Intel Xeon).", "The learned potential PET-OMat, screening and relaxations of candidate slabs, 3 runs (at most 96 atoms): from 2.3 min (1 face) to 7.6 min (13 faces) on 16 vCPUs, summing to 13 min.", "r²SCAN relaxation in a fixed cell, 6 runs (spin-polarised, cell with vacuum): from 4.8 min (48 atoms, 30 k-points, 7 steps) to 13 min (48 atoms, 36 k-points, 13 steps) on 16 vCPUs (Intel Xeon), summing to 49 min.", "r²SCAN single point, 10 runs (spin-polarised): from 1.7 min (12 atoms, 1,323 k-points) to 8.0 min (48 atoms, 81 k-points, cell with vacuum) on 16 vCPUs (Intel Xeon), summing to 45 min.", "Together these used 29 vCPU-hours.", "These runs were for 6 cuts of its faces together."]}}